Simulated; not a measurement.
{"formula": "LaCu5In7", "space_group": "Imm2", "property": "optical response and colour of a metal", "method": {"name": "r²SCAN", "program": "dft", "known_error": "In our tests on 21 metals, its reflectance near 633 nm missed the measured one by 4 percentage points in the median, but by 19 to 28 in copper, TiN and AuAl₂, and in an earlier test by 38 in VN."}, "notes": ["The spectrum is that of independent particles, without local fields or spin–orbit coupling. The free electrons' damping isn't calculated, but taken as 0.1 eV. The transitions between bands are smeared by 0.1 eV, and their lifetimes, which would smooth peaks and dips, are left out.", "A reflectance is a flat surface's at normal incidence, and the colour is that of its mirror reflection in daylight. They and ε are means over polarisations. The film is free-standing and has that mean ε, and the sunlight is AM1.5G. The sphere is far smaller than the wavelength, and a value for a range is a mean over photon energy.", "r²SCAN puts the filled d bands of Cu too high, so any transitions from them begin too low, in a true metal by some tenths of an eV. r²SCAN misplaces the f levels of La, so the transitions from or to them are unreliable.", "The lowest plasmon is taken as the first energy at which ε₁ rises through zero with an ε₂ under 2, or under 5 if that zero is sharp. The strongest peak of energy loss can lie far higher. Over 8 eV ε₁ often grazes zero, so the plasmon can be many eV wide, and another zero could have counted. Its energy hasn't been tested against measurement."], "values": {"unscreened_plasma_energy_of_free_electrons_eV": 4.76, "least_unscreened_plasma_energy_over_polarisations_eV": 4.61, "polarisation_of_plasmon_and_onset": "none, as they are those of the mean ε", "lowest_plasmon_eV": 12.11, "interband_onset_eV": null, "reflectance_percent": {"450 nm": 65, "550 nm": 68, "633 nm": 72, "650 nm": 72}, "permittivity_at_633_nm": {"ε1": -18, "ε2": 30}, "interband_ε2": {"0.5 eV": 78, "0.75 eV": 41, "1 eV": 37, "1.25 eV": 46, "1.5 eV": 49, "2 eV": 28, "3 eV": 15, "5 eV": 5.5}, "plasmonic_quality_−ε1/ε2_at_633_nm": 0.58, "colour_CIELAB": {"L*": 86, "a*": 1, "b*": 3, "C*": 3}, "sunlight_absorbed_by_an_opaque_piece_percent": 31, "daylight_through_a_10_nm_film_percent": 16, "width_of_hyperbolic_range_eV": 0.0, "absorption_of_a_small_sphere_in_water_um2_per_um3": {"400 to 700 nm": 12, "700 to 1350 nm": 3.1}, "mean_interband_ε2_from_800_to_2500_nm": 46}, "structure": {"cell": {"a": 5.588, "b": 9.461, "c": 9.412}, "sites": [["La", "2a", 0, 0, 0], ["Cu", "2b", 0, 0.5, 0.2688], ["Cu", "8e", 0.2423, 0.2427, 0.7502], ["In", "2a", 0, 0, 0.3462], ["In", "2a", 0, 0, 0.6609], ["In", "2b", 0, 0.5, 0.7303], ["In", "4d", 0, 0.299, 0.4874], ["In", "4d", 0, 0.3425, 0.0154]], "relaxed_in": "r²SCAN", "starting_structure": "a guess, made by putting other elements into a known structure and scaling its cell"}, "ground_state": {"method": "r²SCAN", "program": "dft", "energy_above_hull_meV_per_atom": 55, "magnetic_order": "none"}, "notes_on_the_results": {"notes": ["The free electrons' plasma energy is 4.76 eV (5.0 along a, 4.7 along b and 4.6 along c). The mean ε₁ first rises through zero at 1.02 eV, but with an ε₂ of 40 that is too damped to count as a plasmon. The lowest zero that is sharp, or has little loss, is the plasmon at 12.11 eV.", "Up to 8 eV, the mean ε₂ of the transitions between bands has a local peak of 49 at 1.5 eV. It is already over 1 at 0.3 eV, the lowest energy that is looked at, so no onset is given. A clear window, in which it stays under 1 just above the plasmon, is looked for only where the plasmon lies under 5 eV.", "At 633 nm, depending on the polarisation, it reflects 73% along a, 70% along b and 72% along c, a contrast of 3 points.", "The absorption of a small sphere of it in water has no strong, clear peak between 0.5 and 5 eV, but rises to 81 μm² per μm³ by 5 eV. The sphere's plasmon needs ε₁ near −3.5 and a small ε₂.", "From 0.95 eV to 1.46 eV, ε₁ is negative for one polarisation and positive for another. But to count as hyperbolic it has to be larger in size than ε₂ in both, and no such range is 0.05 eV wide. Within that stretch it comes nearest at 1.01 eV, where ε is −3.0 + 48i along a, −7.0 + 35i along b and 7.2 + 35i along c."]}, "run_times": {"this_property": ["r²SCAN single point with independent-particle optics (13 atoms, 256 k-points, 128-point k-mesh for the optics, 185 bands, k·p interpolation between the k-points): 3.7 min on 4 vCPUs (AMD EPYC)."]}}